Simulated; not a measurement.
{"formula": "LaSb3S6", "space_group": "P2_1/m", "property": "effective masses", "method": {"name": "r²SCAN+rVV10 without spin–orbit coupling or phonons, as the bare bands' conductivity masses, averaged over each edge's carriers at 300 K", "program": "The DFT code and BoltzTraP2 26.3.1", "known_error": "In our tests against HSE06 with spin–orbit coupling, r²SCAN's mean masses were 8% off for the electrons of 12 semiconductors and 13% off for the holes of nine, which were mostly too light."}, "notes": ["A carrier's mass is the harmonic mean over directions.", "The distance to the next band is the least at one k-point, among the states within 0.1 eV of the edge.", "Spin–orbit coupling on its heavy atoms can change the masses markedly.", "Coordinates of k are in the reciprocal axes of the conventional cell.", "The remaining notes are on the crystal's structure and ground state.", "Without spin–orbit coupling, a narrow gap in r²SCAN+rVV10 of a compound of Sb, Te, Hg or Tl can be too wide as well as too narrow."], "values": {"electron_mass_mₑ": 0.53, "electron_masses_by_direction_mₑ": {"along b": 0.25, "at 5° from the normal to the ab plane": 0.67, "at 5° from a": 3.9}, "electron_density_of_states_mass_mₑ": 0.83, "effective_density_of_conduction_states_at_300_K_per_cm3": 1.9e+19, "conduction_bottom_at": "zone-boundary point k = (0.5, 0, 0)", "distance_to_the_next_conduction_band_eV": 0.38, "hole_mass_mₑ": 1.4, "hole_masses_by_direction_mₑ": {"along b": 0.95, "along [101]": 1.3, "along [10−1]": 2.8}, "hole_density_of_states_mass_mₑ": 1.9, "effective_density_of_valence_states_at_300_K_per_cm3": 6.7e+19, "valence_top_at": "near k = (0.22, 0, 0.28)", "distance_to_the_next_valence_band_eV": 0.21}, "structure": {"cell": {"a": 11.449, "b": 3.902, "c": 11.624, "beta": 100.1}, "sites": [["La", "2e", 0.1858, 0.25, 0.0255], ["Sb", "2e", 0.336, 0.25, 0.4172], ["Sb", "2e", 0.5838, 0.25, 0.1634], ["Sb", "2e", 0.9718, 0.25, 0.6979], ["S", "2e", 0.122, 0.25, 0.4484], ["S", "2e", 0.272, 0.25, 0.7894], ["S", "2e", 0.62, 0.25, 0.4417], ["S", "2e", 0.6176, 0.25, 0.96], ["S", "2e", 0.7873, 0.25, 0.7774], ["S", "2e", 0.9604, 0.25, 0.121]], "relaxed_in": "r²SCAN+rVV10", "starting_structure": "a calculated one from the Open Quantum Materials Database"}, "ground_state": {"method": "r²SCAN+rVV10", "program": "dft", "energy_above_hull_meV_per_atom": 4, "magnetic_order": "none"}, "run_times": {"this_property": ["r²SCAN+rVV10 single point with band energies, 6 runs (20 atoms, 20 k-points): from 14 s (bands at 35 k-points) to 49 s (bands at 252 k-points) on 16 vCPUs (AMD EPYC), summing to 3.1 min.", "r²SCAN+rVV10 single point with band energies (20 atoms, 20 k-points, bands at 1 k-point): 18 s on 4 vCPUs (AMD EPYC).", "BoltzTraP2, band interpolation and Boltzmann transport (20 atoms, 5 bands, 598 irreducible k-points): 13 s on 4 vCPUs (Intel Xeon).", "Together these used 52 vCPU-minutes."]}}